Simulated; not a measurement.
{"fragment": "CpH", "formula": "C5H6", "abbreviations": {"CpH": "cyclopentadiene, C5H6"}, "face": "W(110)", "about": "Part of a network of reactions for the thermal atomic layer deposition of W on itself. The slab was cut from the crystal at rev-vdW-DF2's lattice (a = 3.172 Å), and is 6.7 Å thick, with its lowest 50% of atoms held. In rev-vdW-DF2's tests of this slab with Cl, CO and an adatom, a finer k-mesh than the energies' moved an energy of adsorption by up to 0.04 eV (2.1%), a wider cell (where the site was the same) by 0.010 eV (0.5%), and more held layers by 0.02 eV (0.8%), where the percentages are of those energies' mean size.", "method": "Plane-wave PAW DFT. rev-vdW-DF2 made the structures and vibrations, from starts that learned potentials proposed, and r²SCAN+rVV10, optB88-vdW and RPBE are single points on those structures. optB88-vdW is close kin to rev-vdW-DF2, so their agreement shows little, and RPBE has no dispersion, so it binds large fragments too weakly. A star marks what is adsorbed. Each fragment is alone in its cell on a clean face, where a film that grows is crowded and rough. Energies are electronic, with no zero-point energy unless they say so. The slab is W64, with its lowest 32 atoms held, in a cell of 1.14 nm² by 25 Å, with a dipole correction. Its k-mesh is 3×3 for structures and 3×3 for energies, which are extrapolated from a Gaussian smearing of 0.2 eV. Each energy had a search for lower electronic states. rev-vdW-DF2's also tested for a magnet, and the other methods have spin only where it found one. Free molecules and solids were relaxed in rev-vdW-DF2 too, in cells and meshes of their own, and each method has one cutoff for them and the slab. Atoms count as bonded within 1.22 times the sum of their covalent radii plus 0.1 Å, and hollows of different stacking aren't told apart. Wavenumbers are with the slab held still, so by the reduced mass the stretch of a bond to one of its atoms is too low, by up to about half where that atom is much the lighter.", "search": "The learned potential PET-MAD relaxed 112 starts, which were made by docking it at random sites. It then tried 96 changes to the lowest. Another learned potential relaxed 144 more starts. DFT relaxed 5 of the proposed structures.", "known_errors": ["Against 9 binding energies of H, O and small molecules on Ru, Rh and Ir, derived from measurements, the mean absolute error was 0.33 eV (29% of the mean size) in rev-vdW-DF2, 0.49 (43%) in r²SCAN+rVV10, 0.33 (29%) in optB88-vdW and 0.29 (25%) in RPBE. In rev-vdW-DF2, all of them were too strong. RPBE's error is mostly that of NH₃ and two alkanes, which it binds too weakly or not at all. In rev-vdW-DF2, 7 differences between them of over 0.2 eV (0.61 on average) were 25% off, and 100% had the right sign. So rev-vdW-DF2 missed our pass mark (0.2 eV and 25%, with differences under 50% off and 85% right in sign). Trends between faces are barely tested. No measured case had a halogen, a precursor or a large ligand, or was on Mo or a compound.", "A random 75 early fragments were searched again, about three times as hard and from another seed. In rev-vdW-DF2 that found a state over 0.1 eV lower (3% of a mean formation energy) in 6 of them, by at most 0.8 eV. The larger ones among them had had about 50 to 65 starts on PET-MAD, where later ones have 112."], "first_starts_that_became_something_else_on_PET-MAD": {"cyclo[CCCH2CHCH]* + 2 H*": 3}, "adsorption_energy_eV": {"reaction": "CpH(g) → CpH*", "rev-vdW-DF2": -2.6, "r²SCAN+rVV10": -2.98, "optB88-vdW": -2.41, "RPBE": -1.24, "range": "1.74 eV, 75% of their mean size (0.57 eV without RPBE)", "signs": "agree"}, "formation_energy_eV": {"reaction": "5 CH4(g) → CpH* + 7 H2(g)", "rev-vdW-DF2": 3.4, "r²SCAN+rVV10": 3.78, "optB88-vdW": 3.56, "RPBE": 5.26, "range": "1.86 eV, 46% of their mean size (0.38 eV without RPBE)", "signs": "agree"}, "desorption": {"about": "Whole, by detailed balance with an ideal gas, assuming that every collision sticks with no barrier, on 15 sites a nm². It may react sooner. The adsorbate's atoms vibrate harmonically on a rigid slab, with imaginary modes and those under 50 cm⁻¹ raised to that, which understates the entropy of what is loosely bound.", "°C": [200, 300, 400], "rev-vdW-DF2_zero_point_change_on_adsorbing_eV": -0.03, "free_energy_of_adsorption_at_10_Pa_eV": {"rev-vdW-DF2": [-1.27, -0.99, -0.71], "r²SCAN+rVV10": [-1.65, -1.36, -1.09], "optB88-vdW": [-1.08, -0.8, -0.52], "RPBE": [0.09, 0.37, 0.65]}, "log10_rate_constant_per_s": {"rev-vdW-DF2": [-9.5, -4.7, -1.4], "r²SCAN+rVV10": [-13.6, -8.0, -4.2], "optB88-vdW": [-7.5, -3.1, 0.0], "RPBE": [5.0, 7.2, 8.8], "range": [18.6, 15.2, 13.0], "range_without_RPBE": [6.1, 4.9, 4.2]}}, "in_rev-vdW-DF2": {"bonded": "C to 2 W (×2); C to 1 W (×2); H to 1 W", "bonds_to_the_slab_Å": {"C1–W(s)": [2.41, 2.41], "C3–W(s)": [2.4, 2.41], "C5–W(s)": [2.21], "H8–W(s)": [2.1], "C10–W(s)": [2.21]}, "own_bonds_Å": {"C1–C3": 1.49, "C3–C5": 1.5, "C5–C7": 1.52, "C7–H8": 1.15, "C1–C10": 1.5, "C7–C10": 1.52}, "bader_charge_e": -1.02, "bader_charges_e": {"C1": -0.3, "C3": -0.3, "C5": -0.26, "C7": -0.01, "C10": -0.26}, "work_function_eV": {"clean": 5.02, "with_it": 4.29}, "d_band_centre_of_the_bonded_atoms_when_clean_eV": 0.0, "largest_move_of_a_slab_atom_Å": 0.14, "wavenumbers_cm-1": "106 128 166 296 313 357 452 534 666 676 760 792 858 882 885 903 918 972 989 1014 1050 1167 1186 1220 1264 1272 1536 2386 2870 3032 3035 3043 3051", "poses_and_their_eV_above_it_on_the_structures_mesh": [["C to 2 W (×2); C to 1 W (×2); H to 1 W", 0.0], ["C to 2 W; C to 1 W (×3); C to 3 W; H to 1 W", 0.09], ["C to 1 W (×3); C to 2 W (×2); H to 1 W", 0.13], ["C to 3 W; C to 2 W; C to 1 W (×2)", 0.19]], "structure_Å": "C1 0.00 0.00 2.07; H2 0.94 0.00 2.63; C3 -0.86 -1.21 2.07; H4 -0.55 -2.10 2.63; C5 -2.29 -0.76 2.17; H6 -2.96 -1.41 2.73; C7 -2.27 0.70 2.57; H8 -3.15 1.33 2.15; H9 -2.47 0.84 3.65; C10 -0.89 1.20 2.17; H11 -0.50 2.04 2.74; W(s) -0.29 1.28 0.05; W(s) 0.56 -1.30 0.12; W(s) -2.16 -1.36 0.04; W(s) -3.07 1.26 0.05"}, "run_times": ["a search for a fragment's poses with the learned potential PET-MAD (75 atoms): 257 s on 16 vCPUs (Intel Xeon).", "relaxations with a learned potential, and not DFT (75 atoms): 20 s on one shared H100.", "rev-vdW-DF2 relaxation of a slab, 6 runs (64 to 75 atoms): 78 to 450 s each on 16 vCPUs (Intel Xeon).", "rev-vdW-DF2 single point on a slab, with a search for lower electronic states, 4 runs (64 to 75 atoms): 122 to 414 s each on 16 vCPUs (AMD EPYC, Intel Xeon).", "r²SCAN+rVV10 single point on a slab, with a search for lower electronic states, 2 runs (64 to 75 atoms): 151 to 350 s each on 16 vCPUs (AMD EPYC, Intel Xeon).", "optB88-vdW single point on a slab, with a search for lower electronic states, 2 runs (64 to 75 atoms): 45 to 55 s each on 16 vCPUs (AMD EPYC).", "RPBE single point on a slab, with a search for lower electronic states, 2 runs (64 to 75 atoms): 29 to 42 s each on 16 vCPUs (AMD EPYC).", "rev-vdW-DF2 force constants of an adsorbate by finite differences in the DFT code, 2 runs (75 atoms): 1,127 to 2,168 s each on 16 vCPUs (AMD EPYC, Intel Xeon)."]}